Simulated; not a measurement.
{"formula": "PbO", "space_group": "Pbcm", "property": "Seebeck coefficient against doping and temperature", "of": {"carriers": "electrons"}, "method": {"name": "Boltzmann equation at a constant relaxation time, on r²SCAN's bands with spin–orbit coupling and without rVV10", "program": "The DFT code and BoltzTraP2 26.3.1"}, "notes": ["BoltzTraP2 interpolated the bands from 397 k-points that symmetry leaves distinct, and misses further points near the edges by about 2 meV.", "Each mass is that of one parabolic band with as many electrons and the same conductivity or Seebeck coefficient.", "The values without an axis are for grains of all orientations side by side.", "While one sign of carrier conducts, the coefficient depends on how the relaxation time changes with energy, and not on its length. The second set of values has scattering in proportion to the density of states, which in doped crystals missed measurements by more, nearly always falling short, and sometimes had the wrong sign.", "The highest power factor is sought among the dopings of 10¹⁷ to 10²¹ per cm³ that give the coefficient the carriers' own sign, and leave the Fermi level within 0.5 eV of the gap.", "Doping only moves the Fermi level in the static crystal's bands, which is crude at 10²¹ per cm³. Phonon drag and polarons are left out, and whether the crystal can be so doped or so heated isn't calculated.", "The remaining notes are on the crystal's structure and ground state.", "The gap in r²SCAN+rVV10 is typically 20 to 30% too narrow, by our tests.", "With spin–orbit coupling a gap in r²SCAN+rVV10 is usually too narrow, so it needn't be nearer the real one than the gap without."], "caution": "Some of these results are doubtful; see the notes after them.", "structure": {"cell": {"a": 5.93, "b": 5.509, "c": 4.706}, "sites": [["Pb", "4d", 0.2298, 0.0109, 0.25], ["O", "4d", 0.1329, 0.407, 0.25]], "relaxed_in": "r²SCAN+rVV10", "starting_structure": "a measured one from the Crystallography Open Database"}, "values": {"net_doping_per_cm3": [1e+18, 1e+19, 1e+20, 1e+21], "seebeck_coefficient_microvolt_per_K": {"300 K": [-491, -295, -123, -26], "600 K": [-582, -385, -196, -55], "900 K": [-635, -437, -244, -86]}, "seebeck_coefficient_with_scattering_by_density_of_states_microvolt_per_K": {"300 K": [-444, -251, -89, -5], "600 K": [-533, -336, -152, -15], "900 K": [-582, -384, -193, -29]}, "seebeck_coefficient_by_axis_microvolt_per_K": {"a": {"300 K": [-493, -297, -122, -32], "600 K": [-583, -385, -197, -68], "900 K": [-640, -442, -250, -104]}, "b": {"300 K": [-484, -290, -124, -30], "600 K": [-583, -386, -199, -60], "900 K": [-638, -440, -248, -91]}, "c": {"300 K": [-493, -298, -122, -20], "600 K": [-582, -385, -195, -44], "900 K": [-631, -433, -238, -70]}}, "conductivity_over_relaxation_time_1e18_per_ohm_m_s": {"300 K": [0.069, 0.68, 6.6, 58], "600 K": [0.066, 0.66, 6.5, 55], "900 K": [0.063, 0.63, 6.2, 52]}, "conductivity_over_relaxation_time_by_axis_1e18_per_ohm_m_s": {"a": {"300 K": [0.058, 0.57, 5.7, 50], "600 K": [0.056, 0.56, 5.5, 49], "900 K": [0.054, 0.54, 5.3, 48]}, "b": {"300 K": [0.054, 0.53, 5.0, 46], "600 K": [0.051, 0.51, 5.0, 45], "900 K": [0.049, 0.49, 4.9, 42]}, "c": {"300 K": [0.094, 0.94, 9.2, 77], "600 K": [0.091, 0.91, 9.0, 72], "900 K": [0.086, 0.86, 8.5, 65]}}, "fermi_level_above_the_conduction_band_bottom_eV": {"300 K": [-0.08, -0.02, 0.07, 0.34], "600 K": [-0.22, -0.1, 0.04, 0.33], "900 K": [-0.38, -0.2, -0.01, 0.3]}, "conductivity_mass_in_electron_masses": {"300 K": [0.41, 0.41, 0.42, 0.49], "600 K": [0.43, 0.43, 0.43, 0.51], "900 K": [0.45, 0.45, 0.45, 0.54]}, "seebeck_mass_in_electron_masses": {"300 K": [0.98, 0.98, 1.0, 0.87], "600 K": [1.0, 1.0, 1.0, 0.94], "900 K": [1.0, 1.0, 1.0, 1.0]}, "highest_power_factor_over_relaxation_time_1e10_W_per_m_K2_s": {"300 K": 10, "600 K": 28, "900 K": 46}, "doping_at_that_power_factor_per_cm3": {"300 K": 9e+19, "600 K": 2e+20, "900 K": 4e+20}, "seebeck_coefficient_at_that_power_factor_microvolt_per_K": {"300 K": -127, "600 K": -136, "900 K": -148}, "gap_of_these_bands_eV": 2.35}, "ground_state": {"method": "r²SCAN+rVV10", "program": "dft", "energy_above_hull_meV_per_atom": 0, "magnetic_order": "none"}, "notes_on_the_results": {"notes": ["The bands have a gap of 2.35 eV, against a gap of 2.47 eV without spin–orbit coupling.", "Within 0.3 eV of their bottom, the conduction bands have minima at a point near k = (0.5, 0.43, 0.36) (4 valleys). Here k is in the reciprocal axes of the conventional cell. Valleys with a barrier of under 15 meV between them count as one."], "on_the_method": {"known_error": "In our only tests with gaps over 1 eV in r²SCAN, on three oxides and TiCoSb, whose gaps reach 2.2 eV, it fell short of all 14 measured coefficients, typically by a third."}}, "run_times": {"this_property": ["r²SCAN single point, 2 runs (8 atoms): 4 s (240 k-points) and 5 s (72 k-points) on 4 vCPUs (AMD EPYC 9R45).", "r²SCAN single point with band energies, 4 runs (8 atoms, 72 k-points): from 4 s (bands at 15 k-points) to 12 s (bands at 49 k-points) on 4 vCPUs, summing to 29 s.", "r²SCAN+SOC single point with band energies, 2 runs (8 atoms, 72 k-points): 11 s (bands at 14 k-points) and 14 s (bands at 54 k-points) on 4 vCPUs (AMD EPYC 9R45).", "r²SCAN+SOC single point with band energies, 2 runs (8 atoms, 72 k-points): 13 s (bands at 125 k-points) and 15 s (bands at 244 k-points) on 16 vCPUs (AMD EPYC).", "BoltzTraP2, band interpolation and Boltzmann transport (8 atoms, 10 bands, 397 irreducible k-points): 15 s on 4 vCPUs (Intel Xeon).", "BoltzTraP2, band interpolation and search for valleys (8 atoms, 10 bands, 397 irreducible k-points): 12 s on 4 vCPUs (Intel Xeon).", "Together these used 13 vCPU-minutes."]}}